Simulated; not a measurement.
{"material": "amorphous Zr₀.₈Sr₀.₂O₁.₈ on monolayer MoS₂", "family": "amorphous insulators on monolayer channels", "design": {"channel": "MoS2", "host": "Zr", "guest": "Sr", "share": 0.2, "nitrogen": 0}, "what": "one periodic stack of amorphous Zr₀.₈Sr₀.₂O₁.₈ and monolayer MoS₂, with two interfaces", "formula": "Mo12Sr8Zr32H8O76S24", "method": "A stack is periodic, with one perfect trigonal prismatic sheet of 12 formula units between the two faces of a film of the insulator. The film was melted and quenched alone by the learned potential PET-MAD, with every mass set to 25 u, and four hydrogens on each face, which extra anions balance (two H₂O in an oxide). Restraints kept it within 21 Å, the anions apart, and each hydrogen on an anion near its face. That potential, with D3's dispersion, laid the sheet on the film and set the stack's height. Then r²SCAN+rVV10 relaxed its atoms for up to about eight steps at Γ, and r²SCAN at one other k-point lined up the sheet and the film's middle by the potentials at their atoms. The insulator's edges are medians over 6 cells of the glass alone, which PET-MAD quenched and r²SCAN relaxed. They are from PBE0 with 1/ε∞ of exact exchange, in one snapshot of PET-MAD's zero-point and 300 K vibrations. The sheet is cut from the 2H crystal, as r²SCAN+rVV10 relaxes that. Its edges are the free sheet's in HSE06, each moved as spin–orbit coupling moves r²SCAN's. The code is our DFT code, but for the crystal, the spin–orbit shifts and the glass's ε∞, which are VASP's.", "check_against_measurements": {"summary": "This method failed its check, against 20 barriers for holes by photoemission on MoS₂ and WS₂ of one or more layers. A change of insulator was 1.31 eV off (root mean square), where 0.5 was allowed and predicting no change gives 1.28. The values were 1.0 eV off, and the worst, one each of TiO₂ and ZnO, 2.5 eV. Three changes of channel on silica were 0.95 eV off, against 0.57. Six conduction edges by internal photoemission were from 0.4 eV too low to 1.4 eV too high. These figures are from before hydrogen was tethered to the anions in the melt. The channel's gap, which the barrier for electrons subtracts, is unchecked, as are the density, the permittivity and the bonds.", "properties": {}}, "caveats": ["The barriers rest on the dipoles of the film's faces, which the potential and the assumed amount of hydrogen set, and the standard errors leave that out. The potential feels no long-range field, and nothing keeps a film unpolarised. So a stack's barriers are for the film's middle, between faces whose own can differ by 2 eV. An insulator that is grown on a sheet may meet it quite differently, and its screening of the sheet's gap isn't included.", "A stack has a gap if r²SCAN gives it over 0.3 eV at its one k-point. The others are averaged in, and the mean is unsound if they are the majority.", "By our own rule, a cell is partly crystallised if its cations' strongest Bragg peak is over half a perfect crystal's. Glassy ones have 0.15 to 0.4 of it, and some lie between.", "The hybrid's gaps of these glasses can miss those of real films by about 2 eV either way. Silica's is 9.9 eV against a measured 8.9 (Afanas'ev and Stesmans, 2000).", "The quick quench leaves defects in some films, such as molecules of water, or silicon with under four anions."], "against_photoemission": "This very pair wasn't compared. In the check's ZrO₂ on monolayer MoS₂, the barrier for holes is 1.51 eV below one group's measured value. In the check's ZrO₂ on multilayer MoS₂, the barrier for holes is 0.23 eV above one group's measured value. Those two groups' measurements conflict by about 1.7 eV, once the calculated change with thickness is allowed for. This design may miss by another amount.", "this_stack": {"electron_barrier_ev": 2.102, "hole_barrier_ev": 1.637, "r2scan_gap_at_one_k_point_ev": 2.083}, "mean_of_all_stacks": {"electron_barrier_ev": 2.738, "hole_barrier_ev": 1.001, "percent_with_a_gap": 100.0}, "partly_crystallised": false, "strongest_bragg_peak_of_the_cations": 0.355, "closest_pair_across_without_hydrogen": {"atoms": "S–O", "angstrom": 2.82}, "hydrogens_on_no_anion": 0, "oxygens_with_two_or_more_hydrogens": 1, "quench_ps": 14.7, "structure_from_learned_potential": {"lattice_angstrom": [[11.0, 0.0, 0.0], [-5.5, 9.526, 0.0], [0.0, 0.0, 25.063]], "sites_fractional": [["Mo", 0.1998, 0.6855, 0.0777], ["S", 0.8664, 0.3484, 0.0168], ["S", 0.8677, 0.3526, 0.1397], ["Mo", 0.3658, 0.0177, 0.0781], ["S", 0.0329, 0.6848, 0.0151], ["S", 0.0315, 0.6845, 0.1394], ["Mo", 0.1988, 0.1844, 0.078], ["S", 0.8667, 0.8532, 0.0152], ["S", 0.8658, 0.8507, 0.1397], ["Mo", 0.3663, 0.5187, 0.0774], ["S", 0.0323, 0.1837, 0.0159], ["S", 0.033, 0.1843, 0.1404], ["Mo", 0.5325, 0.8512, 0.0783], ["S", 0.1989, 0.5183, 0.0157], ["S", 0.2001, 0.5191, 0.1398], ["Mo", 0.5317, 0.3526, 0.0777], ["S", 0.1999, 0.0186, 0.0159], ["S", 0.1987, 0.0176, 0.1399], ["Mo", 0.6988, 0.6875, 0.0766], ["S", 0.3649, 0.3506, 0.0156], ["S", 0.3653, 0.3525, 0.1397], ["Mo", 0.8663, 0.0175, 0.0783], ["S", 0.5313, 0.686, 0.0152], ["S", 0.5323, 0.6844, 0.1395], ["Mo", 0.7004, 0.184, 0.0791], ["S", 0.3675, 0.853, 0.0162], ["S", 0.3657, 0.8513, 0.1402], ["Mo", 0.8659, 0.5179, 0.0771], ["S", 0.5358, 0.1866, 0.0173], ["S", 0.5321, 0.1862, 0.14], ["Mo", 0.032, 0.8515, 0.0774], ["S", 0.6982, 0.5185, 0.0151], ["S", 0.6991, 0.5228, 0.1372], ["Mo", 0.0336, 0.3504, 0.0782], ["S", 0.6997, 0.0181, 0.0167], ["S", 0.6996, 0.0171, 0.1409], ["O", 0.2045, 0.7403, 0.3883], ["Sr", 0.4708, 0.587, 0.7005], ["O", 0.7975, 0.2176, 0.5646], ["O", 0.6281, 0.8493, 0.6843], ["Zr", 0.9444, 0.936, 0.3164], ["O", 0.7518, 0.94, 0.5698], ["O", 0.8882, 0.4854, 0.7727], ["Zr", 0.2082, 0.9053, 0.7466], ["O", 0.5743, 0.6761, 0.4922], ["Zr", 0.8347, 0.9136, 0.715], ["O", 0.9359, 0.1229, 0.3287], ["O", 0.6958, 0.4921, 0.4715], ["Sr", 0.2523, 0.7859, 0.6116], ["O", 0.988, 0.9621, 0.3974], ["O", 0.1856, 0.9445, 0.4888], ["Zr", 0.8787, 0.6774, 0.6383], ["O", 0.5943, 0.331, 0.8324], ["O", 0.7615, 0.709, 0.3838], ["Sr", 0.7462, 0.2477, 0.464], ["O", 0.276, 0.2659, 0.8106], ["O", 0.0423, 0.8112, 0.3306], ["O", 0.5285, 0.4149, 0.7345], ["O", 0.8445, 0.6526, 0.8835], ["O", 0.7473, 0.6599, 0.5758], ["Zr", 0.9964, 0.152, 0.4162], ["O", 0.6181, 0.3077, 0.381], ["Zr", 0.8066, 0.2826, 0.7505], ["O", 0.2607, 0.3017, 0.6577], ["Zr", 0.3692, 0.2567, 0.3792], ["O", 0.0074, 0.6604, 0.5778], ["O", 0.295, 0.0301, 0.6072], ["O", 0.3335, 0.0189, 0.8078], ["O", 0.4579, 0.1124, 0.9059], ["O", 0.6305, 0.0281, 0.8872], ["O", 0.4359, 0.3241, 0.5565], ["O", 0.9827, 0.8986, 0.6168], ["O", 0.1046, 0.4, 0.602], ["O", 0.9502, 0.0899, 0.8508], ["O", 0.4024, 0.2288, 0.301], ["O", 0.3421, 0.8654, 0.7044], ["O", 0.4134, 0.5658, 0.29], ["Zr", 0.1203, 0.8575, 0.4136], ["O", 0.7192, 0.3912, 0.2299], ["Zr", 0.8766, 0.6333, 0.5125], ["O", 0.739, 0.8309, 0.2923], ["O", 0.7582, 0.012, 0.4246], ["Zr", 0.6183, 0.0316, 0.5755], ["O", 0.8957, 0.4567, 0.514], ["Zr", 0.6762, 0.253, 0.8832], ["O", 0.0593, 0.7032, 0.6849], ["O", 0.0441, 0.3338, 0.7653], ["Sr", 0.7394, 0.5881, 0.7889], ["O", 0.1617, 0.5033, 0.3295], ["O", 0.8721, 0.8327, 0.4947], ["O", 0.4409, 0.5545, 0.6059], ["O", 0.753, 0.2235, 0.3062], ["Zr", 0.7478, 0.0111, 0.8263], ["Zr", 0.0804, 0.5784, 0.7352], ["O", 0.9522, 0.3084, 0.4052], ["O", 0.9878, 0.1425, 0.4953], ["O", 0.7691, 0.7049, 0.6978], ["Sr", 0.6465, 0.9828, 0.3305], ["O", 0.9512, 0.6714, 0.4383], ["O", 0.9979, 0.4767, 0.2572], ["Zr", 0.2602, 0.9966, 0.2919], ["Zr", 0.4211, 0.931, 0.8591], ["O", 0.2413, 0.8145, 0.2686], ["Zr", 0.2706, 0.372, 0.5741], ["O", 0.8036, 0.2308, 0.8287], ["Zr", 0.3359, 0.1062, 0.5298], ["O", 0.4807, 0.4716, 0.4007], ["Zr", 0.5926, 0.7243, 0.5692], ["O", 0.1578, 0.1475, 0.5707], ["O", 0.5994, 0.1857, 0.7396], ["O", 0.529, 0.9026, 0.7956], ["O", 0.4747, 0.8204, 0.5728], ["O", 0.1455, 0.4219, 0.8831], ["O", 0.9109, 0.4999, 0.3505], ["O", 0.3964, 0.2338, 0.4594], ["O", 0.5814, 0.079, 0.645], ["Sr", 0.5309, 0.2804, 0.648], ["O", 0.772, 0.8516, 0.7895], ["Zr", 0.5519, 0.9695, 0.7157], ["O", 0.7762, 0.0739, 0.7453], ["Zr", 0.7175, 0.8177, 0.4365], ["Zr", 0.5924, 0.6433, 0.3266], ["Zr", 0.7669, 0.5241, 0.3879], ["O", 0.0473, 0.9343, 0.7224], ["O", 0.3093, 0.4461, 0.5001], ["Zr", 0.6153, 0.2925, 0.2965], ["O", 0.1056, 0.0267, 0.2671], ["Zr", 0.4328, 0.2424, 0.7778], ["O", 0.5482, 0.7539, 0.3837], ["Zr", 0.0948, 0.3279, 0.6819], ["Sr", 0.0612, 0.5996, 0.8831], ["O", 0.9322, 0.3722, 0.6816], ["Zr", 0.958, 0.332, 0.3248], ["Zr", 0.9491, 0.9913, 0.5461], ["O", 0.2276, 0.5399, 0.7039], ["O", 0.8131, 0.4254, 0.9134], ["O", 0.7818, 0.4602, 0.6298], ["O", 0.149, 0.7248, 0.7917], ["Zr", 0.4895, 0.4398, 0.4819], ["Zr", 0.11, 0.6555, 0.315], ["O", 0.3164, 0.1144, 0.7115], ["O", 0.4858, 0.0633, 0.2722], ["O", 0.1981, 0.2685, 0.3907], ["Sr", 0.2883, 0.5563, 0.4108], ["O", 0.6651, 0.5069, 0.3141], ["O", 0.2951, 0.7726, 0.8965], ["Zr", 0.1591, 0.0749, 0.6532], ["O", 0.5145, 0.0921, 0.5252], ["O", 0.9886, 0.1129, 0.6773], ["O", 0.2793, 0.0335, 0.372], ["Zr", 0.9141, 0.4112, 0.5895], ["Zr", 0.105, 0.2693, 0.829], ["H", 0.313, 0.5328, 0.2922], ["H", 0.4964, 0.0232, 0.2396], ["H", 0.9086, 0.4562, 0.2413], ["H", 0.7235, 0.4797, 0.2246], ["H", 0.8424, 0.7126, 0.9111], ["H", 0.8145, 0.5544, 0.9012], ["H", 0.3908, 0.1441, 0.9054], ["H", 0.2019, 0.4456, 0.915]]}, "structure_after_r2scan": {"lattice_angstrom": [[11.0, 0.0, 0.0], [-5.5, 9.526, 0.0], [0.0, 0.0, 25.063]], "sites_fractional": [["Mo", 0.263, 0.719, 0.0747], ["S", 0.933, 0.386, 0.0129], ["S", 0.9287, 0.3853, 0.1372], ["Mo", 0.4293, 0.0515, 0.074], ["S", 0.096, 0.7185, 0.0121], ["S", 0.0957, 0.7183, 0.137], ["Mo", 0.2631, 0.219, 0.0755], ["S", 0.9302, 0.8872, 0.0122], ["S", 0.9292, 0.8853, 0.1372], ["Mo", 0.4299, 0.5526, 0.0749], ["S", 0.0971, 0.2197, 0.0131], ["S", 0.0966, 0.2188, 0.1381], ["Mo", 0.5961, 0.8861, 0.0745], ["S", 0.2627, 0.5518, 0.0128], ["S", 0.2641, 0.5536, 0.1377], ["Mo", 0.5966, 0.386, 0.0742], ["S", 0.2616, 0.0524, 0.0128], ["S", 0.2633, 0.0511, 0.1374], ["Mo", 0.763, 0.7207, 0.0741], ["S", 0.4285, 0.3851, 0.0125], ["S", 0.4312, 0.3863, 0.1373], ["Mo", 0.9303, 0.053, 0.0752], ["S", 0.5954, 0.7194, 0.012], ["S", 0.5965, 0.7198, 0.137], ["Mo", 0.7641, 0.2193, 0.0745], ["S", 0.4294, 0.885, 0.0121], ["S", 0.4298, 0.8861, 0.1369], ["Mo", 0.9297, 0.5521, 0.0744], ["S", 0.5977, 0.2187, 0.0122], ["S", 0.5956, 0.2179, 0.1359], ["Mo", 0.0956, 0.8851, 0.0748], ["S", 0.7633, 0.5539, 0.0124], ["S", 0.7634, 0.5549, 0.1355], ["Mo", 0.0972, 0.3859, 0.0758], ["S", 0.7643, 0.0525, 0.0124], ["S", 0.7627, 0.0525, 0.1372], ["O", 0.1856, 0.7393, 0.3896], ["Sr", 0.4536, 0.5747, 0.7028], ["O", 0.7804, 0.2089, 0.568], ["O", 0.61, 0.8374, 0.6844], ["Zr", 0.9232, 0.9319, 0.3165], ["O", 0.7349, 0.9306, 0.5707], ["O", 0.8792, 0.4705, 0.7789], ["Zr", 0.1899, 0.893, 0.7471], ["O", 0.563, 0.6693, 0.4924], ["Zr", 0.8168, 0.9025, 0.7156], ["O", 0.9154, 0.1177, 0.3291], ["O", 0.6769, 0.4803, 0.471], ["Sr", 0.2391, 0.7826, 0.6109], ["O", 0.9575, 0.9532, 0.3988], ["O", 0.1662, 0.9382, 0.4898], ["Zr", 0.863, 0.6687, 0.6385], ["O", 0.5772, 0.3114, 0.8345], ["O", 0.7435, 0.7022, 0.3826], ["Sr", 0.7171, 0.2386, 0.4644], ["O", 0.2596, 0.2467, 0.8135], ["O", 0.0248, 0.8095, 0.3315], ["O", 0.5118, 0.4006, 0.7364], ["O", 0.8205, 0.627, 0.8831], ["O", 0.7298, 0.6473, 0.5757], ["Zr", 0.9765, 0.149, 0.4171], ["O", 0.5945, 0.299, 0.3796], ["Zr", 0.7937, 0.2673, 0.7542], ["O", 0.2436, 0.2908, 0.6594], ["Zr", 0.35, 0.2521, 0.3797], ["O", 0.9913, 0.6484, 0.5781], ["O", 0.2787, 0.0238, 0.6079], ["O", 0.319, 0.0037, 0.8083], ["O", 0.434, 0.0891, 0.9078], ["O", 0.6076, 0.0047, 0.8894], ["O", 0.4202, 0.3191, 0.5573], ["O", 0.9673, 0.8882, 0.6166], ["O", 0.088, 0.3916, 0.6042], ["O", 0.9306, 0.0715, 0.8539], ["O", 0.3808, 0.2225, 0.3014], ["O", 0.3233, 0.8501, 0.7055], ["O", 0.39, 0.5626, 0.2936], ["Zr", 0.0979, 0.8524, 0.415], ["O", 0.7018, 0.3954, 0.2299], ["Zr", 0.8568, 0.6217, 0.5132], ["O", 0.719, 0.8262, 0.292], ["O", 0.7375, 0.0065, 0.4263], ["Zr", 0.602, 0.0229, 0.5758], ["O", 0.8709, 0.4427, 0.5157], ["Zr", 0.6534, 0.2313, 0.8866], ["O", 0.0428, 0.6945, 0.6856], ["O", 0.0206, 0.2997, 0.7667], ["Sr", 0.7243, 0.5736, 0.7883], ["O", 0.1399, 0.4993, 0.3329], ["O", 0.8564, 0.8252, 0.4958], ["O", 0.4239, 0.5487, 0.6079], ["O", 0.7336, 0.2195, 0.3045], ["Zr", 0.7286, 0.9921, 0.8288], ["Zr", 0.0631, 0.568, 0.7351], ["O", 0.923, 0.298, 0.4055], ["O", 0.9723, 0.1351, 0.4958], ["O", 0.7522, 0.6933, 0.698], ["Sr", 0.6289, 0.9797, 0.3318], ["O", 0.9299, 0.6634, 0.4386], ["O", 0.9812, 0.4744, 0.2579], ["Zr", 0.2381, 0.9914, 0.2928], ["Zr", 0.3994, 0.9085, 0.8599], ["O", 0.2212, 0.8095, 0.2694], ["Zr", 0.2553, 0.366, 0.5758], ["O", 0.7825, 0.2104, 0.8322], ["Zr", 0.3177, 0.1012, 0.5302], ["O", 0.4641, 0.467, 0.4019], ["Zr", 0.5763, 0.7163, 0.5698], ["O", 0.1422, 0.141, 0.5713], ["O", 0.5869, 0.1734, 0.7404], ["O", 0.511, 0.8862, 0.7966], ["O", 0.458, 0.8113, 0.5701], ["O", 0.1316, 0.4123, 0.8813], ["O", 0.8888, 0.4952, 0.3501], ["O", 0.3785, 0.2282, 0.4599], ["O", 0.5549, 0.0595, 0.6454], ["Sr", 0.5162, 0.2688, 0.6493], ["O", 0.7532, 0.8352, 0.7902], ["Zr", 0.5342, 0.9573, 0.7168], ["O", 0.7577, 0.0574, 0.747], ["Zr", 0.7077, 0.8156, 0.4369], ["Zr", 0.5736, 0.6392, 0.3268], ["Zr", 0.7445, 0.5169, 0.3879], ["O", 0.0294, 0.925, 0.7228], ["O", 0.2943, 0.4434, 0.5024], ["Zr", 0.5943, 0.2861, 0.2954], ["O", 0.0838, 0.0191, 0.2664], ["Zr", 0.4168, 0.2262, 0.7793], ["O", 0.5341, 0.7503, 0.3847], ["Zr", 0.0764, 0.3136, 0.6838], ["Sr", 0.0349, 0.5771, 0.879], ["O", 0.9185, 0.3661, 0.6857], ["Zr", 0.9376, 0.3278, 0.3254], ["Zr", 0.9336, 0.9844, 0.5471], ["O", 0.2092, 0.522, 0.7101], ["O", 0.7907, 0.4041, 0.9174], ["O", 0.7676, 0.4517, 0.6324], ["O", 0.1291, 0.7147, 0.7924], ["Zr", 0.4731, 0.4348, 0.483], ["Zr", 0.0899, 0.6519, 0.3165], ["O", 0.2995, 0.1018, 0.7127], ["O", 0.4632, 0.0565, 0.2729], ["O", 0.1783, 0.2642, 0.392], ["Sr", 0.2795, 0.5597, 0.4119], ["O", 0.6419, 0.4995, 0.3138], ["O", 0.2734, 0.7453, 0.8956], ["Zr", 0.1426, 0.065, 0.6539], ["O", 0.4953, 0.0852, 0.5269], ["O", 0.9683, 0.1001, 0.6758], ["O", 0.254, 0.0303, 0.3734], ["Zr", 0.8997, 0.4043, 0.591], ["Zr", 0.088, 0.249, 0.8317], ["H", 0.2891, 0.5272, 0.2954], ["H", 0.4657, 0.0028, 0.2429], ["H", 0.8925, 0.4541, 0.2413], ["H", 0.7113, 0.4872, 0.2312], ["H", 0.8202, 0.6924, 0.9086], ["H", 0.7905, 0.5302, 0.9027], ["H", 0.3657, 0.1192, 0.9057], ["H", 0.2167, 0.4717, 0.9008]]}, "definitions": "The barrier for holes is the channel's valence edge less the insulator's, and that for electrons is the insulator's conduction edge less the channel's. By our own rule, the glass's valence edge passes over one filled level for every 20 anions, which in oxides usually puts it 0.2 to 0.7 eV under the highest, and with nitrogen can put it further. Its conduction edge passes over up to as many empty levels that are spread over fewer than ten atoms.", "run_times": ["r²SCAN and HSE06 on the channel in our DFT code, 2 runs (3 to 12 atoms): 8 to 30 s each on 16 vCPUs (AMD EPYC, Intel Xeon).", "melt, quench and vibrations of the glass with PET-MAD, 6 runs (98 atoms): 1,783 to 4,442 s each on 4 vCPUs (AMD EPYC).", "r²SCAN relaxation of the glass in our DFT code, 6 runs (98 atoms): 86 to 854 s each on 16 vCPUs (AMD EPYC).", "levels of the glass in our DFT code, once with HSE06 and twice with dielectric-dependent PBE0, 6 runs (98 atoms): 192 to 297 s each on 16 vCPUs (AMD EPYC, Intel Xeon).", "melt and quench of the film with PET-MAD, 16 runs (124 atoms): 1,060 to 4,736 s each on 4 vCPUs (AMD EPYC, Intel Xeon).", "relaxation of the sheet on the film with PET-MAD and D3, 16 runs (160 atoms): 455 to 1,430 s each on 4 vCPUs (AMD EPYC, Intel Xeon).", "r²SCAN+rVV10 relaxation of the stack in our DFT code, 16 runs (160 atoms): 55 to 274 s each on 16 vCPUs (AMD EPYC, Intel Xeon)."]}